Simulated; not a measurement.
{"formula": "La8IrAl2", "space_group": "C2/m", "property": "relaxed structure and formation energy", "method": {"name": "r²SCAN", "program": "dft", "known_error": "On alloys and other crystals with few anions or none in our tests, it missed measured formation enthalpies by 0.05 eV per atom and volumes by 1.5% on average. Its competing phases and elements may have used any of our builds. Put on one zero, their energies agreed within 0.13 meV per atom in nine of ten, but about one magnetic run in fifty ended in another state."}, "notes": ["The values with spin–orbit coupling rest on a further run, with no atom moved. All the others leave it out.", "The hull is built from a list of measured and predicted phases of these elements, in the same method. Most of those were relaxed by a learned potential and then loosely by DFT, which in a few left the potential's cell as it was.", "In our tests the cohesive energies of 22 transition metals missed by 0.4 eV per atom on average, and a compound carries its elements' errors in proportion.", "The states at the Fermi level are averaged over about 0.1 eV.", "A label such as La1 counts that element's sites, in the structure's order.", "The formation energy is relative to double hcp La, fcc Ir and fcc Al.", "Our list of phases has no other structure of this formula, so none was compared."], "structure": {"cell": {"a": 18.805, "b": 5.439, "c": 6.985, "beta": 109.63}, "sites": [["La", "4i", 0.0945, 0, 0.4116], ["La", "4i", 0.1516, 0, 0.9296], ["La", "4i", 0.2874, 0, 0.7446], ["La", "4i", 0.4923, 0, 0.2171], ["Ir", "2a", 0, 0, 0], ["Al", "4i", 0.3229, 0, 0.3074]], "relaxed_in": "r²SCAN", "before_relaxation": {"source": "a calculated one from the Alexandria database", "space_group": "C2/m", "cell": {"a": 18.67, "b": 5.416, "c": 7.012, "beta": 109.09}, "sites": [["La", "4i", 0.0953, 0, 0.4174], ["La", "4i", 0.1525, 0, 0.9348], ["La", "4i", 0.2893, 0, 0.7361], ["La", "4i", 0.4905, 0, 0.2174], ["Ir", "2a", 0, 0, 0], ["Al", "4i", 0.3222, 0, 0.3036]]}}, "values": {"formation_energy_eV_per_atom": -0.348, "energy_above_hull_meV_per_atom": 31, "cohesive_energy_eV_per_atom": 4.51, "band_gap_eV": 0.0, "states_at_fermi_level_per_eV_per_atom": 0.9, "unenhanced_sommerfeld_coefficient_mJ_per_K2_per_mol_of_atoms": 2.11, "density_g_per_cm3": 6.7, "volume_Å3_per_atom": 30.59, "magnetic_order": "none", "formation_energy_with_spin_orbit_eV_per_atom": -0.344, "band_gap_with_spin_orbit_eV": 0.0, "states_at_fermi_level_with_spin_orbit_per_eV_per_atom": 0.88, "dimensions_of_bonding": 3, "is_polar": false, "nearest_neighbours_Å": {"La–Ir": 2.83, "La–La": 3.14, "La–Al": 3.3}, "neighbours": {"La1": "1 Ir at 2.83 Å, 7 La at 3.34 to 3.89 Å and 2 Al at 3.41 Å", "La2": "1 Ir at 3.05 Å, 7 La at 3.22 to 3.86 Å and 3 Al (2 at 3.30 and 1 at 3.41 Å)", "La3": "10 La at 3.22 to 4.22 Å and 4 Al (1 at 3.34, 2 at 3.36 and 1 at 3.76 Å)", "La4": "2 Ir at 3.14 Å, 8 La at 3.14 to 4.15 Å and 2 Al at 3.45 and 3.92 Å", "Ir": "8 La (2 at 2.83, 2 at 3.05 and 4 at 3.14 Å) [distorted cube]", "Al": "11 La at 3.30 to 3.92 Å"}, "lowest_mixture_of_other_formulas": [{"formula": "La3Al", "space_group": "P6_3/mmc", "share_of_atoms": 0.636, "formation_energy_eV_per_atom": -0.259, "structure_is_from": "the Materials Project"}, {"formula": "La5Ir2", "space_group": "C2/c", "share_of_atoms": 0.318, "formation_energy_eV_per_atom": -0.608, "structure_is_from": "the Materials Project"}, {"formula": "LaAl", "space_group": "Cmcm", "share_of_atoms": 0.045, "formation_energy_eV_per_atom": -0.466, "structure_is_from": "the Materials Project"}], "energy_above_that_mixture_meV_per_atom": 31}, "notes_on_the_results": {"notes": ["DFT reaches this structure both by itself and after a learned potential has taken the relaxation's first steps. No distortion of lower symmetry was looked for, except any that an order of spins or orbitals brings, so the crystal may be unstable against one.", "No lower state came from starting with parallel or opposed spins."]}, "run_times": {"relaxation_and_ground_state": ["The learned potential PET-MAD, first guess at the structure, which DFT may not use (11 atoms): 16 s on 4 vCPUs (AMD EPYC).", "r²SCAN single point, 3 runs (11 atoms): from 29 s (120 k-points, light settings) to 42 s (36 k-points, spin-polarised) on 4 vCPUs (AMD EPYC), summing to 1.8 min.", "r²SCAN single point, 18 runs (11 atoms): from 13 s to 29 s (both of those: 120 k-points, spin-polarised, light settings) on 16 vCPUs, summing to 5.7 min.", "r²SCAN relaxation, 2 runs (11 atoms): 13 s (48 k-points, 5 steps) and 33 s (144 k-points, 10 steps) on 16 vCPUs (AMD EPYC).", "r²SCAN single point with band energies (11 atoms, 144 k-points, bands at 204 k-points): 22 s on 16 vCPUs (AMD EPYC).", "r²SCAN single point with density of states (11 atoms, 64 k-points, 512-point k-mesh for the density of states): 19 s on 16 vCPUs (AMD EPYC).", "r²SCAN+SOC single point with density of states (11 atoms, 64 k-points, 512-point k-mesh for the density of states): 66 s on 16 vCPUs (AMD EPYC).", "Together these used 2.3 vCPU-hours."]}}